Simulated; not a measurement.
{"formula": "LuPtAs", "space_group": "P6_3/mmc", "property": "electric field gradients and quadrupole couplings", "method": {"name": "r²SCAN", "program": "dft", "known_error": "In our tests on 74 crystals, 83 quadrupole couplings of various elements lay typically 10% from the measured ones, and within 25% four times in five, though small ones can be far off."}, "notes": ["The gradients are for atoms at rest. Vzz is the tensor's principal value of largest size. A coupling is the size of eQVzz/h, for the isotope's tabulated quadrupole moment Q (Stone, IAEA, INDC(NDS)-0833, 2021). A site's number counts its element's sites in the structure's order.", "Spin–orbit coupling is left out, which can move the gradients at and beside Lu and Pt. In our tests it moved some heavy elements' by next to nothing, and Bi's in Bi₂Se₃ by over half."], "caution": "Some of these results are doubtful; see the notes after them.", "structure": {"cell": {"a": 4.236, "c": 14.876}, "sites": [["Lu", "2a", 0, 0, 0], ["Lu", "2b", 0, 0, 0.25], ["Pt", "4f", "1/3", "2/3", 0.1382], ["As", "4f", "1/3", "2/3", 0.614]], "relaxed_in": "r²SCAN", "starting_structure": "a calculated one from the Materials Project"}, "values": {"sites": {"Lu1": {"Vzz_1e21_V_per_m2": 3.04, "asymmetry": 0.0, "isotope": "175Lu", "quadrupole_coupling_size_MHz": 256, "highest_NQR_line_MHz": 55.0}, "Lu2": {"Vzz_1e21_V_per_m2": 4.56, "asymmetry": 0.0, "isotope": "175Lu", "quadrupole_coupling_size_MHz": 385, "highest_NQR_line_MHz": 82.4}, "Pt": {"Vzz_1e21_V_per_m2": null}, "As": {"Vzz_1e21_V_per_m2": -8.33, "asymmetry": 0.0, "Vzz_axis": "along c", "isotope": "75As", "quadrupole_coupling_size_MHz": 62.6, "highest_NQR_line_MHz": 31.3}}}, "ground_state": {"method": "r²SCAN", "program": "dft", "energy_above_hull_meV_per_atom": 54, "magnetic_order": "none"}, "notes_on_the_results": {"notes": ["In 10²¹ V/m², Vzz comes out as +24.6 (asymmetry 0.00) at Pt. That isn't given as a value, since it's what is left of large parts that cancel, on which our codes have disagreed.", "By Löwdin's projections, As's p orbital along the axis of Vzz holds 1.37 electrons, and the two across it 1.24 each on average. These counts move charge from anions to cations, so they compare only between sites with like neighbours, and to about 0.03 electron. In our tests an imbalance of under 0.2 electron followed the gradient poorly.", "At Lu1 and Lu2, a coarser mesh of k-points may change the gradient by up to a quarter, or by 0.04 × 10²¹ V/m² where it is small."]}, "run_times": {"this_property": ["r²SCAN single point with electric field gradients (12 atoms, 1,125 k-points): 17 s on 16 vCPUs (AMD EPYC).", "r²SCAN single point with electric field gradients (12 atoms, 576 k-points): 48 s on 4 vCPUs (AMD EPYC).", "r²SCAN single point (12 atoms, 576 k-points): 67 s on 4 vCPUs (AMD EPYC).", "Together these used 12 vCPU-minutes."]}}